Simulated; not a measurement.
{"material": "amorphous SiO₂/largely crystalline HfO₂ with an oxide layer of 75% Ta and 25% In", "family": "dipole layers between amorphous silica and largely crystalline hafnia", "design": {"dopant": "In", "codopant": "Ta", "share": 75}, "added_cations_1e14_per_cm2": {"In": 1.81, "Ta": 5.44}, "method": "Learned potentials made this structure. NEP89 quenched the two films, and PET-MAD relaxed them, and then, with every mass set to 25 u, melted the middle of the stack at 5000 K, held it at 3200 K for 4.5 ps, cooled it to 1400 K in 9 ps and then to 100 K, and relaxed it. r²SCAN at 500 eV (PAW, Γ point, dipole correction) then relaxed it for up to 12 steps, towards 0.12 eV/Å. Atoms tagged 0 stayed where the potentials put them, and those tagged 2 moved as one body. The undoped stacks' and crystalline oxides' values were calculated beforehand in the DFT code, with the same PAW files. A threshold shift is the vacuum step of a blank, which is the same stack with a layer of HfO₂, less this stack's.", "check_against_measurements": "This method missed its check: for six elements, differences between mean shifts were 0.32 V off, where 0.25 was allowed and predicting no change gives 0.44. That supports a large change's direction, and not its size. The other quantities are unchecked. No measured shift was compared for In.", "limits": "There is no silicon channel, gate metal or fixed charge, and the layer was put at the interface by hand. The potentials have no explicit long-range electrostatics. PET-MAD's energies favour large dipoles more than r²SCAN's do, so it probably exaggerates differences between layers. The slab's free faces can set its gap. The melt's height is fixed by an assumed volume for each oxide, which the added thickness mostly repeats.", "note": "This is one small glass. Its step scatters from glass to glass by 0.6 to 1.2 V, depending on the layer, so only the mean of many is a prediction. A state's shares are as the DFT code divides it among the atoms, and another division would give other shares.", "zero_of_the_shifts": "The blank only adds HfO₂ to HfO₂, which should shift nothing, yet its vacuum step lies 0.26 ± 0.05 V from that of the stack with no layer, for an unknown cause. So the zero of these shifts is unsure by about that much, and those from the blank were mostly more negative than the measured ones. This layer's mean shift is negative from the blank and positive from the stack with no layer, so the calculation doesn't show which way it moves a threshold.", "threshold_shift_of_all_cells_V": {"mean": -0.148, "standard_error": 0.063, "cells": 125, "mean_from_the_stack_with_no_layer": 0.108}, "r2SCAN": {"vacuum_step_hafnia_less_silica_eV": -1.65, "slab_gap_eV": 3.698, "highest_filled_state_shares": {"O": 0.94, "Si": 0.0, "Hf": 0.05, "In": 0.0, "Ta": 0.01}, "lowest_empty_state_shares": {"O": 0.45, "Si": 0.0, "Hf": 0.27, "In": 0.25, "Ta": 0.02}, "threshold_shift_V": 0.284, "largest_force_left_eV_per_angstrom": 0.273, "dopants": {"In": {"effective_coordination_number": 4.36, "oxygen_bond_angstrom": 2.103, "share_of_its_oxygens_on_Si": 0.4, "share_of_its_oxygens_on_Hf": 0.6}, "Ta": {"effective_coordination_number": 4.77, "oxygen_bond_angstrom": 1.918, "share_of_its_oxygens_on_Si": 0.35, "share_of_its_oxygens_on_Hf": 0.54}}, "Si_O_Si_bridges": 42, "oxygens_on_one_Si": 12, "O_O_bonds": 0}, "structure_from_the_learned_potentials": {"cell_angstrom": [10.5, 10.5, 30.0], "elements": "O O O O O Si Si O Si Si Si Si O O O O O O Si O O O Si O Si Si O Si Si O O O O O O Si O O O O Si O O O O Si Si Si O O O Si Si Si O O O O O O O Si O O O Si O O Si Si O O Hf O O O Hf Hf O O O O Hf O O Hf O O Hf O Hf O O O Hf O O O O O Hf Hf O O O O O O O Hf O O O O O O O Hf Hf Hf Hf O O O O O Hf O O Hf Hf O O Hf Hf O O Hf Hf O Hf Hf O O O In O Ta O O O Ta O O In O Ta O O Ta Ta Ta O O O O O O O O", "tags": "00011101110100101100001110110011101000110001010010101100001001111000111112211211212111211122221112222112222221121112112221112222221211211211122111111111111111111111111111", "positions_angstrom": [[0.65, 7.372, 8.923], [7.923, 1.244, 9.152], [8.606, 9.774, 6.139], [3.047, 5.333, 13.72], [2.548, 0.656, 11.671], [7.46, 7.067, 10.282], [7.054, 9.508, 6.582], [6.602, 8.372, 10.597], [7.927, 2.875, 9.501], [6.009, 4.466, 11.307], [3.577, 5.791, 7.514], [2.64, 1.162, 13.286], [9.646, 9.429, 8.447], [1.666, 3.479, 5.587], [9.0, 7.527, 10.442], [0.365, 2.667, 7.685], [10.026, 3.531, 13.023], [4.037, 8.775, 10.252], [6.63, 6.561, 7.317], [2.725, 1.775, 7.209], [2.504, 6.864, 6.915], [7.392, 6.573, 8.762], [3.161, 3.856, 14.323], [2.398, 3.01, 10.175], [7.849, 1.594, 14.014], [6.426, 0.661, 8.889], [5.662, 0.341, 10.276], [9.569, 2.537, 11.834], [10.016, 9.482, 6.879], [9.395, 3.806, 5.814], [9.099, 3.321, 10.513], [6.912, 5.822, 11.15], [5.32, 9.444, 12.53], [0.58, 0.2, 6.696], [6.498, 0.741, 14.073], [1.262, 1.297, 7.698], [8.175, 3.65, 8.127], [7.003, 2.709, 5.888], [6.551, 3.33, 10.247], [4.443, 4.649, 10.888], [0.353, 3.848, 6.538], [1.536, 0.612, 9.127], [5.041, 6.431, 7.606], [6.102, 4.093, 12.864], [3.737, 4.37, 6.768], [5.377, 9.349, 10.907], [5.783, 1.675, 6.197], [3.136, 2.977, 6.203], [0.332, 1.691, 11.323], [4.432, 2.27, 5.47], [0.84, 4.361, 18.459], [7.929, 3.869, 6.541], [2.921, 4.597, 10.346], [1.71, 1.565, 10.506], [6.676, 9.743, 8.155], [6.801, 7.912, 6.412], [5.627, 1.62, 7.832], [6.175, 0.134, 5.756], [3.882, 0.476, 13.992], [0.434, 5.36, 7.155], [0.163, 8.031, 6.462], [10.12, 8.415, 9.662], [0.388, 9.22, 10.804], [8.336, 1.687, 12.456], [1.369, 0.734, 14.219], [0.928, 6.899, 7.368], [2.892, 5.455, 8.946], [7.207, 5.324, 6.43], [5.284, 10.2, 13.946], [1.977, 6.157, 12.828], [1.922, 5.366, 11.379], [2.436, 7.668, 12.737], [1.646, 8.44, 20.51], [1.665, 0.14, 22.517], [10.41, 8.245, 24.527], [6.913, 7.136, 20.907], [4.948, 3.657, 20.59], [3.413, 1.557, 23.0], [10.388, 9.646, 20.387], [10.425, 1.888, 20.935], [6.914, 0.187, 24.472], [3.142, 1.878, 17.182], [10.411, 6.805, 23.003], [9.055, 0.929, 14.824], [8.906, 2.072, 18.94], [0.014, 0.682, 19.057], [5.161, 7.92, 22.713], [1.668, 6.995, 19.106], [10.339, 5.984, 19.063], [5.218, 2.31, 19.145], [5.162, 9.393, 24.102], [8.673, 5.391, 22.518], [3.412, 0.187, 24.473], [8.659, 7.917, 22.716], [6.974, 5.887, 19.275], [5.042, 10.258, 18.886], [8.571, 4.646, 18.733], [6.908, 8.246, 24.53], [5.162, 2.671, 22.71], [6.913, 5.436, 24.472], [5.162, 4.142, 24.1], [1.504, 3.431, 20.568], [7.092, 9.735, 20.299], [10.415, 5.436, 24.477], [3.412, 5.438, 24.475], [3.413, 8.247, 24.528], [8.673, 0.14, 22.518], [1.664, 5.39, 22.518], [10.414, 0.185, 24.475], [8.669, 3.285, 20.566], [5.18, 5.05, 19.119], [8.662, 2.668, 22.715], [3.57, 7.577, 20.703], [7.166, 1.683, 17.222], [3.125, 4.681, 17.448], [1.661, 7.918, 22.716], [8.867, 9.916, 18.329], [3.56, 6.212, 18.649], [3.41, 6.808, 23.002], [6.91, 6.807, 23.003], [1.662, 9.392, 24.103], [3.646, 7.382, 16.972], [6.932, 4.377, 20.697], [3.376, 2.07, 20.895], [5.167, 0.144, 22.517], [10.414, 2.996, 24.524], [8.662, 9.391, 24.102], [6.91, 2.997, 24.526], [1.665, 2.668, 22.713], [1.664, 4.142, 24.102], [8.663, 8.616, 20.605], [3.414, 2.996, 24.527], [8.568, 7.341, 19.025], [6.786, 0.952, 19.028], [6.911, 1.558, 23.002], [10.378, 7.179, 20.897], [10.322, 4.496, 20.709], [8.666, 4.142, 24.102], [3.503, 1.083, 19.008], [7.117, 1.833, 20.88], [8.445, 3.185, 17.054], [10.414, 1.555, 23.001], [5.163, 5.393, 22.516], [5.602, 7.36, 18.447], [9.735, 4.508, 15.946], [5.315, 8.666, 20.304], [10.453, 2.154, 16.711], [6.322, 4.585, 14.802], [10.216, 6.966, 17.253], [4.615, 3.712, 15.012], [2.325, 10.053, 19.631], [1.905, 3.303, 17.182], [3.116, 4.603, 20.307], [7.356, 7.916, 16.58], [2.294, 8.885, 11.164], [1.564, 2.118, 18.997], [9.055, 8.402, 17.125], [6.941, 4.543, 16.61], [7.948, 5.652, 14.068], [5.38, 7.716, 16.372], [0.179, 0.484, 15.695], [9.638, 4.956, 14.2], [2.897, 2.743, 13.146], [5.53, 6.333, 15.171], [1.887, 3.593, 15.3], [0.505, 6.09, 13.574], [9.852, 9.219, 15.635], [7.715, 3.037, 14.778], [0.857, 10.382, 17.363], [5.256, 9.209, 15.234]]}, "structure_after_r2SCAN": {"cell_angstrom": [10.5, 10.5, 30.0], "elements": "O O O O O Si Si O Si Si Si Si O O O O O O Si O O O Si O Si Si O Si Si O O O O O O Si O O O O Si O O O O Si Si Si O O O Si Si Si O O O O O O O Si O O O Si O O Si Si O O Hf O O O Hf Hf O O O O Hf O O Hf O O Hf O Hf O O O Hf O O O O O Hf Hf O O O O O O O Hf O O O O O O O Hf Hf Hf Hf O O O O O Hf O O Hf Hf O O Hf Hf O O Hf Hf O Hf Hf O O O In O Ta O O O Ta O O In O Ta O O Ta Ta Ta O O O O O O O O", "tags": "00011101110100101100001110110011101000110001010010101100001001111000111112211211212111211122221112222112222221121112112221112222221211211211122111111111111111111111111111", "positions_angstrom": [[0.65, 7.372, 8.923], [7.923, 1.244, 9.152], [8.606, 9.774, 6.139], [3.242, 5.202, 13.655], [2.751, 0.537, 11.519], [7.502, 7.085, 10.268], [7.054, 9.508, 6.582], [6.647, 8.392, 10.543], [8.003, 2.856, 9.49], [6.092, 4.487, 11.258], [3.577, 5.791, 7.514], [2.93, 1.024, 13.121], [9.646, 9.429, 8.447], [1.666, 3.479, 5.587], [9.032, 7.542, 10.446], [0.365, 2.667, 7.685], [10.059, 3.622, 12.923], [4.06, 8.71, 10.006], [6.63, 6.561, 7.317], [2.725, 1.775, 7.209], [2.504, 6.864, 6.915], [7.392, 6.573, 8.762], [3.322, 3.682, 14.144], [2.556, 2.961, 10.09], [8.05, 1.251, 13.823], [6.426, 0.661, 8.889], [5.648, 0.319, 10.263], [9.726, 2.54, 11.773], [10.016, 9.482, 6.879], [9.395, 3.806, 5.814], [9.262, 3.249, 10.412], [6.968, 5.853, 11.161], [5.135, 9.241, 12.381], [0.58, 0.2, 6.696], [6.888, 0.153, 13.781], [1.262, 1.297, 7.698], [8.175, 3.65, 8.127], [7.003, 2.709, 5.888], [6.659, 3.338, 10.257], [4.532, 4.658, 10.838], [0.353, 3.848, 6.538], [1.536, 0.612, 9.127], [5.041, 6.431, 7.606], [6.238, 4.067, 12.801], [3.737, 4.37, 6.768], [5.346, 9.282, 10.77], [5.783, 1.675, 6.197], [3.136, 2.977, 6.203], [0.563, 1.735, 11.402], [4.432, 2.27, 5.47], [1.104, 3.735, 18.199], [7.929, 3.869, 6.541], [3.003, 4.552, 10.311], [1.862, 1.534, 10.479], [6.676, 9.743, 8.155], [6.801, 7.912, 6.412], [5.627, 1.62, 7.832], [6.175, 0.134, 5.756], [4.282, 0.596, 13.845], [0.434, 5.36, 7.155], [0.163, 8.031, 6.462], [10.141, 8.432, 9.665], [0.451, 9.209, 10.801], [8.52, 1.597, 12.306], [1.724, 0.384, 14.02], [0.928, 6.899, 7.368], [2.892, 5.455, 8.946], [7.207, 5.324, 6.43], [5.429, 9.974, 13.779], [2.154, 6.066, 12.807], [1.997, 5.246, 11.384], [2.618, 7.568, 12.624], [1.881, 7.864, 20.073], [1.905, -0.488, 22.067], [10.649, 7.617, 24.077], [7.187, 6.521, 20.444], [5.199, 3.023, 20.164], [3.652, 0.929, 22.551], [10.668, 9.046, 19.815], [10.632, 1.28, 20.482], [7.153, -0.441, 24.022], [3.344, 1.302, 16.746], [10.65, 6.177, 22.554], [9.375, 0.767, 14.596], [9.037, 1.553, 18.56], [0.163, 0.227, 18.576], [5.4, 7.292, 22.264], [1.841, 6.432, 18.644], [10.55, 5.42, 18.619], [5.467, 1.681, 18.7], [5.401, 8.765, 23.652], [8.912, 4.764, 22.068], [3.651, -0.44, 24.024], [8.898, 7.29, 22.266], [7.191, 5.263, 18.752], [5.358, 9.604, 18.301], [8.885, 4.096, 18.406], [7.147, 7.618, 24.08], [5.401, 2.043, 22.26], [7.153, 4.808, 24.023], [5.402, 3.515, 23.651], [1.743, 2.848, 20.166], [7.305, 9.123, 19.93], [10.654, 4.808, 24.027], [3.652, 4.81, 24.025], [3.652, 7.62, 24.078], [8.912, -0.488, 22.068], [1.904, 4.762, 22.068], [10.654, -0.442, 24.025], [8.898, 2.758, 20.204], [5.382, 4.488, 18.765], [8.902, 2.041, 22.265], [3.799, 6.875, 20.282], [7.355, 1.075, 16.803], [3.347, 4.11, 17.16], [1.901, 7.29, 22.267], [8.987, 9.458, 17.91], [3.78, 5.667, 18.319], [3.65, 6.18, 22.553], [7.149, 6.179, 22.554], [1.902, 8.765, 23.653], [3.764, 6.981, 16.736], [7.158, 3.788, 20.225], [3.657, 1.427, 20.464], [5.406, -0.484, 22.067], [10.653, 2.368, 24.075], [8.902, 8.764, 23.653], [7.15, 2.369, 24.076], [1.904, 2.04, 22.264], [1.904, 3.514, 23.652], [8.91, 8.031, 20.188], [3.654, 2.368, 24.077], [8.837, 6.834, 18.548], [7.063, 0.316, 18.608], [7.151, 0.931, 22.552], [10.573, 6.574, 20.457], [10.571, 3.917, 20.36], [8.905, 3.514, 23.652], [3.795, 0.457, 18.553], [7.325, 1.245, 20.47], [8.564, 2.63, 16.743], [10.653, 0.927, 22.551], [5.403, 4.765, 22.066], [5.814, 6.803, 18.082], [9.995, 3.773, 15.803], [5.525, 8.068, 19.902], [10.735, 1.468, 16.612], [6.482, 4.289, 14.716], [10.248, 6.32, 16.63], [4.751, 3.472, 14.871], [2.856, 9.336, 19.296], [2.129, 2.737, 16.861], [3.363, 3.977, 19.954], [7.49, 7.656, 16.231], [2.362, 8.749, 11.028], [1.864, 1.455, 18.641], [9.227, 7.933, 16.694], [7.127, 4.177, 16.589], [8.192, 5.386, 14.237], [5.465, 7.46, 16.166], [0.43, -0.054, 15.371], [9.933, 4.856, 14.331], [3.067, 2.621, 12.924], [5.703, 6.044, 15.026], [2.013, 3.297, 15.045], [0.761, 6.03, 13.661], [9.942, 8.806, 15.154], [7.651, 2.614, 14.642], [1.04, 9.651, 16.998], [5.255, 8.972, 15.039]]}, "run_times": ["melt and quench of 2 cells with the learned potential PET-MAD, 64 runs (170 atoms): 2,376 to 5,275 s each on 4 vCPUs (AMD EPYC, Intel Xeon).", "r²SCAN relaxation, 128 runs (170 atoms): 103 to 959 s each on 16 vCPUs (AMD EPYC, Intel Xeon).", "HSE06 single point, 4 runs (170 atoms): 453 to 756 s each on 16 vCPUs (AMD EPYC, Intel Xeon)."]}